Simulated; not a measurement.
{"formula": "Bi2FeIrO8", "space_group": "Cmmm", "property": "lattice thermal conductivity", "of": {"temperature_K": 300}, "method": {"name": "harmonic phonons by finite displacements in r²SCAN+U", "program": "Our DFT code for the forces and phonopy 4.13 for the interpolation, with our own scripts for the force constants and sums", "known_error": "In our tests of r²SCAN, 11 of 136 crystals with a measured structure had an imaginary mode, and in 7 crystals whose lowest mode was at 20i to 73i cm⁻¹, VASP's lay within 9 cm⁻¹ of it."}, "notes": ["Its magnetic state has less symmetry than its space group, as has any distortion that comes with it, which can split modes, and where it makes two kinds of one named point, the softer is listed.", "The electrons are smeared by 0.15 eV, which weakens any anomaly that comes from the Fermi surface.", "r²SCAN can invent an imaginary mode in a magnetic metal: in our test it gave a stable ferromagnet (hcp Co) a large one, in two programs.", "The k-points can move a metal's low modes far: in our tests a denser mesh raised one by half in one metal, and made a large imaginary one real in another.", "Wavevectors q are in the reciprocal axes of the conventional cell.", "The vibrations are calculated without spin–orbit coupling, which can shift them with such heavy atoms.", "The remaining notes are on the crystal's structure and ground state.", "r²SCAN+U can choose the wrong magnetic order, or give one to a crystal that really has none."], "caution": "Some of these results are doubtful; see the notes after them.", "values": {"conductivity_W_per_m_K": null}, "structure": {"cell": {"a": 6.749, "b": 6.798, "c": 6.649}, "sites": [["Bi", "4k", 0, 0, 0.2471], ["Fe", "2b", 0.5, 0, 0], ["Ir", "2c", 0.5, 0, 0.5], ["O", "4g", 0.2073, 0, 0], ["O", "4h", 0.217, 0, 0.5], ["O", "8n", 0, 0.3224, 0.2558]], "relaxed_in": "r²SCAN+U (U = 2.5 eV on Fe)", "starting_structure": "a calculated one from the Alexandria database"}, "ground_state": {"method": "r²SCAN+U", "program": "our DFT code", "energy_above_hull_meV_per_atom": 99, "magnetic_order": "ferrimagnetic", "kind_of_order_is_decided_in_this_method": false}, "notes_on_the_results": {"notes": ["No conductivity was calculated, since the Boltzmann equation needs every phonon to be real.", "The imaginary modes weren't calculated again with more k-points, although too few can make one where the bands are steep.", "There are imaginary modes at 2 of the 8 wavevectors that were calculated. The lowest calculated mode is 142i cm⁻¹ at q = (1/2, 1/2, 0). It has 97% of its kinetic energy on O. O moves furthest. So the crystal, as calculated, would distort at 0 K, unless zero-point motion prevents it. Heat can make such a structure stable, which harmonic phonons can't show.", "The remaining notes are on the crystal's structure and ground state.", "The crystal's relaxation began in space group P2/m with 12 atoms in the primitive cell, and ended within 0.03 Å of the higher symmetry of space group Cmmm.", "The magnetic order is undecided, since the lowest states are too close to rank with confidence.", "The crystal comes out as a metal with its U, which suits insulators: a U favours moments, and an order of charges or orbitals that would open a gap can be missed.", "The ground state leaves out spin–orbit coupling, which is strong on Ir, and can change or remove the moments, and with them the order and any gap.", "A further run with spin–orbit coupling ended with markedly other moments than the ground state's, which may or may not be the coupling's doing."]}, "run_times": {"this_property": ["Our DFT code, r²SCAN+U single point, 104 runs (spin-polarised): from 21 s (12 atoms, 480 k-points) to 2.7 min (24 atoms, 240 k-points) on 16 vCPUs (AMD EPYC), summing to 2.5 h.", "phonopy, phonon spectrum and thermal properties from given force constants (12 atoms): 2 s on 4 vCPUs (AMD EPYC).", "phonopy, phonon density of states from given force constants (12 atoms): 2 s on 4 vCPUs (AMD EPYC).", "Together these used 40 vCPU-hours."]}}